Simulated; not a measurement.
{"formula": "Cs2ThF6", "space_group": "Immm", "property": "electric field gradients and quadrupole couplings", "method": {"name": "r²SCAN", "program": "dft", "known_error": "In our tests on 74 crystals, 83 quadrupole couplings of various elements lay typically 10% from the measured ones, and within 25% four times in five, though small ones can be far off."}, "notes": ["The gradients are for atoms at rest. Vzz is the tensor's principal value of largest size. A coupling is the size of eQVzz/h, for the isotope's tabulated quadrupole moment Q (Stone, IAEA, INDC(NDS)-0833, 2021). A site's number counts its element's sites in the structure's order.", "Spin–orbit coupling is left out, which can move the gradients at and beside Th. In our tests it moved some heavy elements' by next to nothing, and Bi's in Bi₂Se₃ by over half.", "We haven't compared a gradient at Th with measurement, so the known error doesn't cover it.", "The remaining notes are on the crystal's structure and ground state.", "The gap of a halide in r²SCAN is typically 25 to 35% too narrow, by our tests.", "With spin–orbit coupling a gap in r²SCAN is usually too narrow, so it needn't be nearer the real one than the gap without."], "caution": "Some of these results are doubtful; see the notes after them.", "structure": {"cell": {"a": 4.213, "b": 6.904, "c": 13.475}, "sites": [["Cs", "4i", 0, 0, 0.3332], ["Th", "2a", 0, 0, 0], ["F", "4h", 0, 0.3194, 0.5], ["F", "8l", 0, 0.2028, 0.1324]], "relaxed_in": "r²SCAN", "starting_structure": "a calculated one, made by putting other elements into a structure from the Materials Project or the Crystallography Open Database and relaxing it with the learned potential PET-OMat"}, "values": {"sites": {"Cs": {"Vzz_1e21_V_per_m2": -7.4, "asymmetry": 0.24, "Vzz_axis": "along b", "isotope": "133Cs", "quadrupole_coupling_size_MHz": 0.614, "highest_NQR_line_MHz": 0.131}, "Th": {"Vzz_1e21_V_per_m2": -25.1, "asymmetry": 0.99, "isotope": "229Th", "quadrupole_coupling_size_MHz": 1890, "highest_NQR_line_MHz": 501}, "F1": {"Vzz_1e21_V_per_m2": 3.52, "asymmetry": 0.49}, "F2": {"Vzz_1e21_V_per_m2": 2.04, "asymmetry": 0.45}}}, "ground_state": {"method": "r²SCAN", "program": "dft", "energy_above_hull_meV_per_atom": 18, "magnetic_order": "none"}, "notes_on_the_results": {"notes": ["Where the asymmetry is near 1, Vzz's sign and axis say little.", "The remaining notes are on the crystal's structure and ground state.", "The crystal lies 18 meV per atom above another structure of this formula, one built by analogy with a form of Rb₂ThF₆, in space group P-62m."]}, "run_times": {"this_property": ["r²SCAN single point with electric field gradients (9 atoms, 192 k-points): 7 s on 4 vCPUs (AMD EPYC)."]}}